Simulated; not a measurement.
{"formula": "FeV2O4", "space_group": "Fd-3m", "property": "the elastic constants, and the bulk, shear and Young's moduli", "method": {"name": "small strains, starting from the crystal as relaxed in RPBE", "program": "our DFT code", "run_in": "RPBE", "as_run": ["Our DFT code strained the relaxed crystal, in RPBE."], "in_general": "The cell is strained slightly along each independent direction, its atoms are relaxed, and the elastic constants are read from the stresses, in the ground state's own method and magnetic order. The moduli are Hill's means for a dense polycrystal at 0 K. They say how a perfect crystal gives at first, and nothing of when it yields or breaks. Our DFT code, VASP or ABINIT gives the forces and stresses, and our own scripts fit the constants to them. Outside our DFT code they also relax the atoms, and they correct VASP's stress for its cutoff.", "caveats": ["The ground state's runs didn't search the filling of the open d or f shell, so a state of lower energy, perhaps with a gap, may have been missed."]}, "notes": ["Our DFT code strained the relaxed crystal, in RPBE."], "values": {"bulk_modulus_in_GPa": 169, "shear_modulus_in_GPa": 39, "Young's_modulus_in_GPa": 108}, "structure": {"origin_choice": 2, "cell": {"a": 8.496}, "sites": [["Fe", "8a", 0.125, 0.125, 0.125], ["V", "16d", 0.5, 0.5, 0.5], ["O", "32e", 0.2589, 0.2589, 0.2589]], "relaxed_in": "RPBE", "starting_structure": "a measured one from the Crystallography Open Database"}, "notes_on_the_results": {"notes": ["Elastic constants in GPa (atoms relaxed under strains of about 2%): C₁₁ = 205, C₁₂ = 150, C₄₄ = 48.6.", "A polycrystal, by Hill's mean: bulk modulus 169 GPa, shear modulus 38.7 GPa, Young's modulus 108 GPa, Poisson's ratio 0.39."]}, "run_times": {"this_calculation": ["Our DFT code, RPBE relaxation in a fixed cell for the elastic constants, 3 runs (14 atoms, 11×11×11 k-mesh, spin-polarised): from 16 s (3 steps) to 3.2 min (5 steps) on 16 vCPUs (AMD EPYC), summing to 5.2 min."]}}